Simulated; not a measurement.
{"formula": "C16H20N2OS", "space_group": "P-1", "property": "effective masses", "method": {"name": "r²SCAN+rVV10 without spin–orbit coupling or phonons, as the bare bands' conductivity masses, averaged over each edge's carriers at 300 K", "program": "The DFT code and BoltzTraP2 26.3.1"}, "notes": ["A carrier's mass is the harmonic mean over directions.", "The distance to the next band is the least at one k-point, among the states within 0.1 eV of the edge.", "A density-of-states mass gives the effective density of states at 300 K, and can lie under the conductivity mass where a band isn't parabolic.", "Values are capped at 50 mₑ. A heavier mass is only rough, and the interpolation's noise can make it far too light.", "Coordinates of k are in the reciprocal axes of the conventional cell.", "The remaining notes are on the crystal's structure and ground state.", "In a crystal of molecules, the gap in r²SCAN+rVV10 was typically 35 to 45% narrower than by G₀W₀ in our tests."], "caution": "The crystal's structure or ground state is in some doubt; see the notes after the results.", "values": {"electron_mass_mₑ": 8.7, "electron_masses_by_direction_mₑ": {"at 13° from a": 3.6, "at 13° from the normal to the ac plane": 16, "normal to the ab plane": "over 50"}, "electron_density_of_states_mass_mₑ": 6.6, "effective_density_of_conduction_states_at_300_K_per_cm3": 4.3e+20, "conduction_bottom_at": "zone-boundary point k = (0.5, 0, −0.5)", "distance_to_the_next_conduction_band_eV": 0.23, "hole_mass_mₑ": 23, "hole_masses_by_direction_mₑ": {"at 6° from [1−10]": 12, "at 7° from [110]": 22, "normal to the ab plane": "over 50"}, "hole_density_of_states_mass_mₑ": 8.4, "effective_density_of_valence_states_at_300_K_per_cm3": 6.1e+20, "valence_top_at": "zone-boundary point k = (0, 0.5, 0)", "distance_to_the_next_valence_band_eV": 0.29}, "structure": {"cell": {"a": 6.808, "b": 8.374, "c": 14.2, "alpha": 92.33, "beta": 90.45, "gamma": 114.7}, "sites": [["C", "2i", -0.0071, 0.1137, 0.3706], ["C", "2i", 0.0317, 0.1568, 0.1062], ["C", "2i", 0.0645, 0.8989, 0.7244], ["C", "2i", 0.0953, 0.1653, 0.2087], ["C", "2i", 0.0873, 0.7312, 0.9121], ["C", "2i", 0.099, 0.7192, 0.4053], ["C", "2i", 0.1117, 0.4728, 0.8773], ["C", "2i", 0.2054, 0.6594, 0.3259], ["C", "2i", 0.2202, 0.7603, 0.2371], ["C", "2i", 0.2092, 0.1889, 0.3997], ["C", "2i", 0.2643, 0.789, 0.9725], ["C", "2i", 0.3115, 0.2385, 0.2388], ["C", "2i", 0.3719, 0.2504, 0.3338], ["C", "2i", 0.3725, 0.6791, 0.9879], ["C", "2i", 0.3945, 0.6735, 0.6352], ["C", "2i", 0.4338, 0.6872, 0.3559], ["H", "2i", 0.0584, 0.2874, 0.617], ["H", "2i", 0.0707, 0.9789, 0.9178], ["H", "2i", 0.1313, 0.9359, 0.5774], ["H", "2i", 0.0759, 0.6388, 0.4664], ["H", "2i", 0.1115, 0.5192, 0.308], ["H", "2i", 0.1763, 0.202, 0.0632], ["H", "2i", 0.2008, 0.8561, 0.4276], ["H", "2i", 0.2336, 0.9585, 0.7471], ["H", "2i", 0.2522, 0.1985, 0.4742], ["H", "2i", 0.3113, 0.727, 0.1829], ["H", "2i", 0.2991, 0.9025, 0.2535], ["H", "2i", 0.3228, 0.9167, 1.0092], ["H", "2i", 0.3613, 0.4339, 0.9438], ["H", "2i", 0.2874, 0.6325, 0.6948], ["H", "2i", 0.3545, 0.5591, 0.5866], ["H", "2i", 0.4367, 0.2881, 0.187], ["H", "2i", 0.3567, 0.7692, 0.5978], ["H", "2i", 0.4288, 0.6118, 0.4175], ["H", "2i", 0.5139, 0.6461, 0.2997], ["H", "2i", 0.4672, 0.1735, 0.6252], ["O", "2i", 0.4671, 0.2851, 0.9583], ["N", "2i", 0.0075, 0.571, 0.8653], ["N", "2i", 0.2882, 0.5204, 0.9355], ["S", "2i", 0.0362, 0.2694, 0.8169]], "relaxed_in": "r²SCAN+rVV10", "starting_structure": "a measured one from the Crystallography Open Database"}, "ground_state": {"method": "r²SCAN+rVV10", "program": "dft", "energy_above_hull_meV_per_atom": 131, "magnetic_order": "none"}, "notes_on_the_results": {"notes": ["Electrons, whose edge lies at the zone-boundary point k = (0.5, 0, −0.5): 3.61 mₑ at 13° from a, 15.5 at 13° from the normal to the ac plane and 540 normal to the ab plane, with a harmonic mean of 8.73. Their density-of-states mass, with all bands and valleys, is 6.63 mₑ. At the edge's own wavevector, the next band lies 0.45 eV higher. Among the states within 0.1 eV of the edge, that vertical distance falls to about 0.23 eV.", "Holes, whose edge lies at the zone-boundary point k = (0, 0.5, 0): 12.1 mₑ at 6° from [1−10], 21.9 at 7° from [110] and 450 normal to the ab plane, with a harmonic mean of 23.0. Their density-of-states mass, with all bands and valleys, is 8.41 mₑ. At the edge's own wavevector, the next band lies 0.31 eV lower. Among the states within 0.1 eV of the edge, that vertical distance falls to about 0.29 eV.", "The remaining notes are on the crystal's structure and ground state.", "Its volume ends 8% smaller and its cell's a ends 6% shorter than in the measured structure from which it began. The calculation leaves out thermal and zero-point expansion."], "on_the_method": {"known_error": "We have no test on crystals of molecules or on bands as narrow as its electrons' and holes', whose masses depend strongly on the functional, and whose real carriers often hop as small polarons."}}, "run_times": {"this_property": ["r²SCAN+rVV10 single point with band energies, 4 runs (80 atoms, 18 k-points): from 17 s (bands at 46 k-points) to 1.8 min (bands at 320 k-points) on 16 vCPUs, summing to 4.2 min.", "BoltzTraP2, band interpolation and Boltzmann transport (80 atoms, 6 bands, 221 irreducible k-points): 3 s on 4 vCPUs (AMD EPYC).", "Together these used 67 vCPU-minutes."]}}